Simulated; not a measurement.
{"reaction": "[Ta(C₃H₂O₄)(C₃H₃O₄)(OH)₂(H₂O)] ⇌ [Ta(C₃H₂O₄)(C₃H₃O₄)(OH)₃]⁻ + H⁺", "what": "Loss of a proton from Ta(V) with 2 × malonate, at a net charge of 0", "ligand": {"name": "malonate", "as_a_neutral_molecule": "C₃H₄O₄", "SMILES_without_its_movable_protons,_and_with_its_donors_numbered": "[O-:1]C(=[O:2])CC([O-:3])=[O:4]"}, "about": "An equilibrium in water at 25 °C and infinite dilution, of the sort that decides what wet etches, cleans and polishes dissolve and keep in solution. A complex here has one central atom, and is given in its lowest form found, with whatever number of bound waters that has. Ions and ligands are crossed to fill series, so many of these species would really precipitate, polymerise or react further, or form too slowly to be seen, and none of that is considered.", "series": ["Loss of a proton from M(V) with 2 × malonate, at a net charge of 0", "Loss of a proton from Ta(V) with 2 × L, at a net charge of 0", "Loss of a proton from Ta(V) with n × malonate, at a net charge of 0", "Loss of a proton from Ta(V) with 2 × malonate, at a net charge of q"], "method": {"solvent": "There are two models of the water, both inside a continuum. The fuller one gives each solute 12 explicit outer waters, beyond any that are bound to its centre. The other has no outer waters. The continuum has no hydrogen bonds, and hydrates small or highly charged ions too weakly, so without outer waters a reaction that neutralises charge is often too favourable by many powers of ten.", "structures": "The learned potential OrbMol-v2, with a cheap continuum and corrections from DFT, searched the number of bound waters, the donors, the protons' places, the shape and the conformation. The lowest forms were then relaxed in B3LYP-D4 by PySCF, in C-PCM water with SMD's radii, with def2-SVP on H to F, def2-TZVP on heavier atoms (less the main groups' f functions), and diffuse functions on N, chalcogens and halogens. They were ranked by their free energy in ωB97M-V, the main method, less 8 kJ/mol for each bound water, which is our estimate of its gain from outer waters. The lowest was given outer waters, as were any close second and any likely form with one or two more bound waters, which may last only among outer ones. The lowest of those was then taken, by that method and the potential's vibrations, or by DFT's own where those were in doubt. It's used in every method. The model with no outer waters uses the form from which that cluster was begun, which needn't be its own lowest. Except under its clusters, a species is described below as it is with no outer waters.", "outer_waters": "The learned potential searched about 250 arrangements of the outer waters on that form, and B3LYP-D4 relaxed the whole of the likeliest cluster in which the solute keeps its protons and ligands. Its vibrations are from one-sided differences of DFT's forces, less the potential's estimate of their anharmonic error. A solute X has the chemical potential of X(H₂O)₁₂, less that of (H₂O)₁₂ at a twelfth of the liquid's concentration. One minimum so stands for the liquid's many arrangements. Bound waters may come off as it relaxes, which leaves more than 12 outer ones, and those further ones are subtracted at water's own chemical potential. The solute's conformation isn't searched again among the waters, so it may keep an inner hydrogen bond that they would really open. A free ligand, or an ion with only water's ligands, usually has the mean of two or three independent searches. Any CCSD(T) value with outer waters is ωB97M-V's, plus what CCSD(T) changes in the reaction without them, in which each proton is for this counted as H₃O⁺ less H₂O. There is none if a species has another form among the waters.", "free_energies": "All methods share the terms for nuclear motion: a rigid rotor with B3LYP-D4's unscaled harmonic vibrations, from differences of its forces, with Grimme's free-rotor entropy for modes under about 100 cm⁻¹. Small imaginary wavenumbers, which waters' nearly free turns often give, count as real. The terms include the spin's multiplicity and the symmetry number, which for a complex and its clusters is that of its donors on the nearest ideal polyhedron, halved if it's chiral and its ligand isn't. A linear complex has the whole molecule's, if that is larger. Other forms, conformers and orbital degeneracy aren't counted. Solutes are at 1 mol/L, and water is the pure liquid.", "stand_ins": "So it searched again, with a closed-shell element standing in for the centre, for the outer waters of [Ta(C₃H₂O₄)(C₃H₃O₄)(OH)₂(H₂O)], and for the forms and outer waters of [Ta(C₃H₂O₄)(C₃H₃O₄)(OH)₃]⁻. DFT relaxed both results with the real element, and the second was taken if it was clearly lower or a new form.", "energies": "Final energies are single points by PySCF, in the def2-TZVPD basis with density fitting, in SMD's continuum of water at 25 °C, with SMD18's radii for Br and I and at least 2 Å for each metal. Elements past Kr have def2's scalar-relativistic core potentials, and there is no other relativity, no spin–orbit coupling and no counterpoise correction. The second continuum is C-PCM, with 1.2 times the van der Waals radii (1.32 Å for H, and at least 2.4 Å for metals) and no surface tensions. The values in a vacuum are on the same structures. There most ions with two or more negative charges don't bind their last electrons, which only the basis holds in.", "water": "With outer waters, a water molecule's chemical potential is the step from (H₂O)₁₂ to (H₂O)₁₃, by the means of about 16 searches of each. Without them, it's that of one molecule in the continuum, at 55.34 mol/L.", "protons": "With outer waters, the proton's chemical potential is calculated, as the step from (H₂O)₁₂ to H⁺(H₂O)₁₂. Without them it isn't calculated: its hydration free energy is −1112.5 kJ/mol, which Tissandier and colleagues derived from measurements (as given by Kelly, Cramer and Truhlar, J. Phys. Chem. B 111, 408).", "properties": "Charges, spins and Wiberg's bond orders are of ωB97M-V's orbitals in SMD, in intrinsic atomic orbitals that are built on the free atoms' Hartree–Fock orbitals. The frontier levels are that calculation's too, where the lowest empty one is often a diffuse state, and the dipole is about the centre of mass.", "tests": "Of 464 species that were searched again with twice the starts, 13 came out over 14 kJ/mol lower with outer waters, which is 2.5 powers of ten in a constant, and 13 as much higher. The largest fall was 25 kJ/mol. Of 925 searches of outer waters on ions that had several, 1 ended over 25 kJ/mol above their middle one, or the lower of two. Such a stray is left out, but wouldn't be noticed in a complex with a ligand, which nearly always has only one. In 189 reactions with no outer waters, ωB97M-V/def2-QZVPPD was 2.9 kJ/mol from the main method on average (4.2% of their free energies' mean size). In 189 reactions with no outer waters, ωB97M-V by Psi4 was 0.9 kJ/mol from the main method on average (1.3% of their free energies' mean size).", "runs": "The runs below include those on rival forms, whose warnings needn't apply to the forms that are used."}, "results": [{"model": "with 12 outer waters", "equation": "[Ta(C₃H₂O₄)(C₃H₃O₄)(OH)₂(H₂O)] ⇌ [Ta(C₃H₂O₄)(C₃H₃O₄)(OH)₃]⁻ + H⁺", "known_error": "Against 183 pKa values of complexes and oxoacids that were measured, or follow from measured constants, ωB97M-V's values with 12 outer waters were 1.6 powers of ten off on average (26% of their mean size), with a mean error of −0.3. The other methods' average misses were: PBE0-D3(BJ) 2.2, r²SCAN-D4 2.6, CCSD(T) 2.1 (on 81). Between like-charged cases that differ only in the ion or the ligand, the 1548 changes were off by 55% of their measured mean size, and 90% of the 1221 of a power of ten or more had the right sign. Within one oxidation state, the 563 changes were off by 80% of their measured mean size, and 85% of the 362 of a power of ten or more had the right sign. The check of ωB97M-V, whose marks were 2 powers of ten, 50% and 85%, was missed. For the 50 with this case's charges, the mean error was −1.0, with a standard deviation of 2.2. Too few have this ion or this ligand to give an error for those.", "scatter": "Independent searches of one solute's outer waters scatter by about 6 kJ/mol, which here is a standard deviation of about 1.4 in the value.", "pKa": {"ωB97M-V": -1.6, "PBE0-D3(BJ)": -2.1, "r²SCAN-D4": -1.9}, "agreement": "The 3 methods agree in sign, and span 0.5, or 31% of ωB97M-V's value. They share the structures and the model of the water, whose errors aren't in that spread."}, {"model": "with no outer waters", "equation": "[Ta(C₃H₂O₄)(C₃H₃O₄)(OH)₂(H₂O)] ⇌ [Ta(C₃H₂O₄)(C₃H₃O₄)(OH)₃]⁻ + H⁺", "known_error": "Against 184 pKa values of complexes and oxoacids that were measured, or follow from measured constants, ωB97M-V's values with no outer waters were 3.7 powers of ten off on average (61% of their mean size), with a mean error of −1.6. The other methods' average misses were: PBE0-D3(BJ) 3.7, r²SCAN-D4 3.6, LC-ωPBE-D3(BJ) 3.8, CCSD(T) 4.3 (on 98). Between like-charged cases that differ only in the ion or the ligand, the 1583 changes were off by 91% of their measured mean size, and 87% of the 1256 of a power of ten or more had the right sign. Within one oxidation state, the 564 changes were off by 118% of their measured mean size, and 85% of the 363 of a power of ten or more had the right sign. The check of ωB97M-V, whose marks were 2 powers of ten, 50% and 85%, was missed. For the 51 with this case's charges, the mean error was −1.4, with a standard deviation of 3.9. Too few have this ion or this ligand to give an error for those.", "pKa": {"ωB97M-V": -5.7, "PBE0-D3(BJ)": -4.4, "r²SCAN-D4": -5.1, "LC-ωPBE-D3(BJ)": -4.1}, "agreement": "The 4 methods agree in sign, and span 1.6, or 28% of ωB97M-V's value. They share the structures and the model of the water, whose errors aren't in that spread.", "in_another_continuum": {"ωB97M-V in C-PCM": -7.0}}], "free_energy's_parts_kJ_per_mol": {"ωB97M-V energy in a vacuum": 1229.7, "ωB97M-V SMD solvation": -102.4, "the protons' cited hydration": -1112.5, "B3LYP-D4 nuclear motion, with spin and symmetry": -47.4, "total with no outer waters": -32.6, "ωB97M-V change to the model with outer waters": 23.5, "total with 12 outer waters": -9.1}, "second_search": {"about": "The species were searched again, with twice the starts and other random numbers, and their outer waters once more. The record's other values are the first search's.", "equation": "[Ta(C₃H₂O₄)(C₃H₃O₄)(OH)₂] ⇌ [Ta(C₃H₂O₄)₂(OH)₂]⁻ + H⁺", "ωB97M-V's pKa": {"with 12 outer waters": -0.3, "with no outer waters": -5.5}, "ωB97M-V_free_energy_above_the_first_search's_form_with_no_outer_waters_kJ_per_mol": {"[Ta(C₃H₂O₄)(C₃H₃O₄)(OH)₂(H₂O)]": -13.8, "[Ta(C₃H₂O₄)(C₃H₃O₄)(OH)₃]⁻": -12.4}}, "species": [{"species": "[Ta(C₃H₂O₄)(C₃H₃O₄)(OH)₂(H₂O)]", "spin": "singlet", "coordination_number": 6, "shape": "distorted octahedral", "opposite_each_other": ["H₂O and OH", "OH and carboxyl O of C₃H₂O₄", "carboxyl O of C₃H₂O₄ and carboxyl O of C₃H₃O₄"], "bonds_to_the_centre": [{"donor": "carboxyl O of C₃H₃O₄", "B3LYP-D4_lengths_Å": [1.999], "ωB97M-V_bond_orders": [0.67]}, {"donor": "carboxyl O of C₃H₂O₄", "B3LYP-D4_lengths_Å": [2.006, 2.026], "ωB97M-V_bond_orders": [0.66, 0.6]}, {"donor": "OH", "B3LYP-D4_lengths_Å": [1.882, 1.885], "ωB97M-V_bond_orders": [1.06, 1.06]}, {"donor": "H₂O", "B3LYP-D4_lengths_Å": [2.269], "ωB97M-V_bond_orders": [0.3]}], "ωB97M-V_charges_e": {"Ta": 2.01, "C₃H₂O₄": -1.07, "C₃H₃O₄": -0.53, "OH, on average": -0.29, "H₂O": 0.16}, "the_ligands'_movable_protons_are_on": {"carboxyl O": 1}, "most_positive_proton": {"on": "O", "ωB97M-V_charge_e": 0.444, "B3LYP-D4_bond_length_Å": 0.971}, "ωB97M-V_levels_eV": {"highest filled": -10.491, "lowest empty": 0.398}, "ωB97M-V_dipole_D": 11.4, "ωB97M-V_SMD_solvation_energy_kJ_per_mol": -156.6, "B3LYP-D4_zero_point_energy_kJ_per_mol": 448.5, "symmetry_number": 0.5, "searched": {"relaxations by the learned potential": 308, "constitutions ranked by DFT": 32, "forms that DFT began to relax": 9}, "other_forms": [{"form": "[Ta(C₃H₂O₄)(C₃H₃O₄)(OH)₂]", "spin": "singlet", "shape": "octahedral", "donors": {"carboxyl O of C₃H₃O₄": 2, "carboxyl O of C₃H₂O₄": 2, "OH": 2}, "the_ligands'_movable_protons_are_on": {"carboxyl O": 1}, "free_energy_above_it_with_no_outer_waters_kJ_per_mol": {"ωB97M-V": -13.2, "PBE0-D3(BJ)": -17.1, "r²SCAN-D4": -12.8, "LC-ωPBE-D3(BJ)": -19.0}}, {"form": "[Ta(C₃H₂O₄)₂(OH)(H₂O)]", "spin": "singlet", "shape": "octahedral", "donors": {"carboxyl O of C₃H₂O₄": 4, "H₂O": 1, "OH": 1}, "free_energy_above_it_with_no_outer_waters_kJ_per_mol": {"ωB97M-V": 2.0, "PBE0-D3(BJ)": -4.0, "r²SCAN-D4": 0.4, "LC-ωPBE-D3(BJ)": -4.2}}], "B3LYP-D4_harmonic_wavenumbers_cm⁻¹": "37 41 56 70 77 86 99 104 125 136 137 147 159 191 202 213 225 230 238 281 289 305 316 332 339 358 367 409 425 455 507 542 558 570 615 644 662 672 680 705 734 776 794 821 921 961 964 971 986 995 1136 1179 1222 1265 1281 1300 1310 1355 1373 1386 1417 1577 1669 1691 1712 1757 3044 3101 3161 3176 3454 3487 3781 3798 3830", "B3LYP-D4_atoms_Å": "Ta 0.000 0.000 0.000; O 3.529 -1.745 1.382; C 2.318 -1.607 1.301; O 1.779 -0.852 0.364; C 1.377 -2.342 2.237; C 0.124 -1.612 2.676; O -0.352 -0.710 1.865; O -0.440 -1.885 3.734; H 1.928 -2.699 3.114; H 1.025 -3.233 1.684; O -3.045 -1.447 2.766; C -3.316 -0.184 2.453; O -2.992 0.766 3.138; C -4.030 -0.073 1.115; C -3.075 -0.560 0.040; O -1.989 0.176 -0.088; O -3.258 -1.574 -0.619; H -4.929 -0.703 1.115; H -4.292 0.977 0.937; O 0.376 1.761 0.556; O 0.405 0.196 -1.828; O -0.544 -2.125 -0.580; H -2.336 -1.497 3.453; H 0.727 2.540 0.098; H 0.641 -0.288 -2.632; H -1.489 -2.214 -0.842; H -0.013 -2.526 -1.288", "forms_compared_with_outer_waters": {"about": "Each is from its own search, and as DFT left it. Their free energies are by ωB97M-V and the learned potential's vibrations, and are unsure by about 10 kJ/mol. ", "forms": [{"form": "[Ta(C₃H₂O₄)(C₃H₃O₄)(OH)₂(H₂O)]", "spin": "singlet", "shape": "octahedral", "donors": {"carboxyl O of C₃H₂O₄": 2, "carboxyl O of C₃H₃O₄": 1, "OH": 2, "H₂O": 1}, "the_ligands'_movable_protons_are_on": {"carboxyl O": 1}, "free_energy_kJ_per_mol": 0}, {"form": "[Ta(C₃H₂O₄)(C₃H₃O₄)(OH)₂]", "spin": "singlet", "shape": "octahedral", "donors": {"carboxyl O of C₃H₃O₄": 2, "carboxyl O of C₃H₂O₄": 2, "OH": 2}, "the_ligands'_movable_protons_are_on": {"carboxyl O": 1}, "free_energy_kJ_per_mol": 17}]}, "its_clusters_with_outer_waters": [{"hydrogen_bonds_given_to_the_outer_waters": 4, "hydrogen_bonds_taken_from_them": 7, "ωB97M-V_charge_on_them_e": 0.15, "B3LYP-D4_bonds_to_the_centre_Å": {"carboxyl O of C₃H₃O₄": [2.003], "carboxyl O of C₃H₂O₄": [2.024, 2.064], "OH": [1.871, 1.876], "H₂O": [2.224]}, "ωB97M-V_chemical_potential_less_that_with_no_outer_waters_kJ_per_mol": -31.7}], "the_first_cluster's_B3LYP-D4_atoms_Å": "Ta 0.000 0.000 0.000; O 3.463 -2.143 0.793; C 2.248 -1.974 0.822; O 1.665 -1.150 -0.017; C 1.357 -2.734 1.779; C 0.288 -1.912 2.481; O -0.284 -0.966 1.801; O -0.025 -2.169 3.644; H 1.966 -3.265 2.518; H 0.817 -3.484 1.173; O -3.499 -0.220 2.991; C -3.500 0.992 2.480; O -3.065 1.979 3.058; C -4.059 1.021 1.067; C -3.142 0.202 0.183; O -1.899 0.604 0.203; O -3.515 -0.766 -0.476; H -5.069 0.593 1.051; H -4.078 2.058 0.706; O 0.790 1.491 0.819; O 0.244 0.504 -1.786; O -0.974 -1.836 -0.792; H -2.927 -0.295 3.837; H 1.394 2.230 0.454; H 0.132 0.256 -2.755; H -1.947 -1.715 -0.871; H -0.633 -2.190 -1.682; O 4.331 2.111 1.421; H 4.463 1.389 0.770; H 3.639 2.666 1.016; O -0.914 3.489 1.902; H -0.383 2.709 1.638; H -1.763 3.113 2.203; O 4.591 0.083 -0.523; H 4.247 -0.757 -0.143; H 5.481 -0.120 -0.848; O -6.197 -1.631 -0.443; H -6.680 -1.039 -1.038; H -5.275 -1.295 -0.458; O 0.108 -0.160 -4.308; H 1.064 -0.073 -4.551; H -0.385 0.427 -4.902; O -0.035 -2.684 -3.070; H -0.198 -1.917 -3.657; H 0.943 -2.630 -2.920; O 2.627 -2.172 -2.626; H 2.470 -1.672 -1.805; H 2.781 -1.482 -3.308; O 2.907 1.552 -2.191; H 2.011 1.206 -2.001; H 3.502 1.017 -1.615; O 0.017 4.966 -0.252; H 0.116 5.897 -0.001; H -0.440 4.540 0.512; O 2.242 3.380 -0.140; H 2.497 2.998 -1.008; H 1.531 4.051 -0.296; O 2.815 -0.026 -4.428; H 3.439 0.144 -5.150; H 2.990 0.655 -3.732; O -1.866 -0.593 4.942; H -2.216 -1.119 5.678; H -1.198 -1.173 4.495"}, {"species": "[Ta(C₃H₂O₄)(C₃H₃O₄)(OH)₃]⁻", "spin": "singlet", "coordination_number": 6, "shape": "distorted octahedral", "opposite_each_other": ["OH and carboxyl O of C₃H₂O₄", "OH and carboxyl O of C₃H₂O₄", "OH and carboxyl O of C₃H₃O₄"], "bonds_to_the_centre": [{"donor": "carboxyl O of C₃H₂O₄", "B3LYP-D4_lengths_Å": [2.048, 2.08], "ωB97M-V_bond_orders": [0.58, 0.52]}, {"donor": "carboxyl O of C₃H₃O₄", "B3LYP-D4_lengths_Å": [2.186], "ωB97M-V_bond_orders": [0.37]}, {"donor": "OH", "B3LYP-D4_lengths_Å": [1.913, 1.915, 1.918], "ωB97M-V_bond_orders": [0.98, 0.96, 0.96]}], "ωB97M-V_charges_e": {"Ta": 2.0, "C₃H₂O₄": -1.23, "C₃H₃O₄": -0.66, "OH, on average": -0.37}, "the_ligands'_movable_protons_are_on": {"carboxyl O": 1}, "most_positive_proton": {"on": "O", "ωB97M-V_charge_e": 0.426, "B3LYP-D4_bond_length_Å": 0.969}, "ωB97M-V_levels_eV": {"highest filled": -10.26, "lowest empty": 0.683}, "ωB97M-V_dipole_D": 7.07, "ωB97M-V_SMD_solvation_energy_kJ_per_mol": -259.0, "B3LYP-D4_zero_point_energy_kJ_per_mol": 416.9, "symmetry_number": 1, "searched": {"relaxations by the learned potential": 616, "constitutions ranked by DFT": 61, "forms that DFT began to relax": 18}, "other_forms": [{"form": "[Ta(C₃H₂O₄)₂(OH)₂]⁻", "spin": "singlet", "shape": "octahedral", "donors": {"carboxyl O of C₃H₂O₄": 4, "OH": 2}, "free_energy_above_it_with_no_outer_waters_kJ_per_mol": {"ωB97M-V": -17.8, "PBE0-D3(BJ)": -15.3, "r²SCAN-D4": -13.2, "LC-ωPBE-D3(BJ)": -19.2}}], "B3LYP-D4_harmonic_wavenumbers_cm⁻¹": "24 29 44 63 74 83 95 104 110 129 149 175 181 191 205 220 246 250 259 265 287 326 344 400 408 429 454 458 472 504 555 626 639 647 652 672 682 693 720 748 803 864 890 918 959 966 972 985 988 1167 1198 1278 1286 1302 1309 1349 1369 1381 1400 1436 1644 1660 1691 1756 3044 3050 3147 3159 3166 3330 3806 3816", "B3LYP-D4_atoms_Å": "Ta 0.000 0.000 0.000; O 1.499 1.384 -0.183; C 1.648 2.673 -0.030; O 2.684 3.249 -0.346; C 0.489 3.427 0.597; C -0.899 3.022 0.129; O -1.772 3.869 -0.052; O -1.124 1.750 -0.038; H 0.525 3.207 1.679; H 0.630 4.505 0.465; O 0.079 0.556 2.113; C 0.825 0.234 3.122; O 1.670 -0.668 3.096; C 0.647 1.070 4.378; C -0.667 1.804 4.596; O -1.429 2.041 3.540; O -0.996 2.200 5.703; H 1.426 1.855 4.334; H 0.869 0.466 5.266; O 0.052 -0.339 -1.884; O -1.660 -0.885 0.373; O 1.210 -1.379 0.541; H -1.018 1.584 2.749; H -0.603 -0.816 -2.417; H -2.541 -0.497 0.473; H 1.553 -1.341 1.470", "forms_compared_with_outer_waters": {"about": "Each is from its own search, and as DFT left it. Their free energies are by ωB97M-V and the learned potential's vibrations, and are unsure by about 10 kJ/mol. ", "forms": [{"form": "[Ta(C₃H₂O₄)(C₃H₃O₄)(OH)₃]⁻", "spin": "singlet", "shape": "octahedral", "donors": {"carboxyl O of C₃H₂O₄": 2, "carboxyl O of C₃H₃O₄": 1, "OH": 3}, "the_ligands'_movable_protons_are_on": {"carboxyl O": 1}, "free_energy_kJ_per_mol": 0}, {"form": "[Ta(C₃H₂O₄)₂(OH)₂]⁻", "spin": "singlet", "shape": "octahedral", "donors": {"carboxyl O of C₃H₂O₄": 4, "OH": 2}, "free_energy_kJ_per_mol": 9}]}, "its_clusters_with_outer_waters": [{"hydrogen_bonds_given_to_the_outer_waters": 3, "hydrogen_bonds_taken_from_them": 8, "ωB97M-V_charge_on_them_e": -0.16, "B3LYP-D4_bonds_to_the_centre_Å": {"carboxyl O of C₃H₂O₄": [2.055, 2.09], "carboxyl O of C₃H₃O₄": [2.15], "OH": [1.885, 1.927, 1.936]}, "ωB97M-V_chemical_potential_less_that_with_no_outer_waters_kJ_per_mol": -15.2}], "the_first_cluster's_B3LYP-D4_atoms_Å": "Ta 0.000 0.000 0.000; O 1.352 1.537 -0.180; C 1.366 2.828 -0.031; O 2.367 3.500 -0.287; C 0.121 3.492 0.520; C -1.211 2.906 0.102; O -2.209 3.640 0.035; O -1.286 1.642 -0.140; H 0.171 3.371 1.618; H 0.144 4.566 0.309; O -0.002 0.558 2.076; C 0.547 0.154 3.159; O 1.462 -0.690 3.204; C -0.003 0.745 4.447; C -0.826 1.990 4.183; O -2.109 1.852 3.950; O -0.312 3.106 4.171; H 0.833 0.991 5.114; H -0.609 -0.037 4.929; O 0.147 -0.491 -1.814; O -1.600 -0.996 0.401; O 1.318 -1.290 0.589; H -2.440 0.879 3.889; H 0.131 -1.395 -2.243; H -2.511 -0.647 0.615; H 1.560 -1.258 1.548; O 4.642 2.020 -0.947; H 3.844 2.549 -0.718; H 5.376 2.649 -0.895; O -3.129 -0.476 3.657; H -2.510 -1.229 3.501; H -3.557 -0.345 2.777; O 2.418 3.126 3.409; H 1.480 3.133 3.695; H 2.457 2.432 2.735; O -1.382 -2.458 2.824; H -1.311 -1.952 1.988; H -1.636 -3.357 2.516; O -4.034 -0.143 1.066; H -4.742 -0.731 0.763; H -4.273 0.767 0.737; O -2.118 6.365 0.607; H -3.046 6.626 0.705; H -2.150 5.402 0.410; O -4.627 2.347 0.213; H -3.768 2.817 0.084; H -5.041 2.333 -0.664; O -1.960 -3.459 -0.829; H -1.860 -2.573 -0.413; H -1.256 -3.471 -1.511; O 0.185 -3.022 -2.616; H 0.979 -3.283 -2.078; H 0.362 -3.300 -3.528; O -1.974 -4.879 1.526; H -1.223 -5.490 1.577; H -1.906 -4.465 0.629; O 2.221 -3.408 -0.892; H 2.144 -4.208 -0.351; H 1.939 -2.668 -0.299; O 2.423 -1.700 5.602; H 2.055 -1.328 4.768; H 1.659 -2.086 6.055"}], "run_times": ["a search by a learned potential (OrbMol-v2, with a cheap continuum), with single points and forces by B3LYP-D4 in C-PCM water in PySCF, 4 runs (32 to 33 atoms): 1,096 to 2,817 s each on 16 vCPUs (AMD EPYC, Intel Xeon).", "relaxation of the likeliest forms by B3LYP-D4 in C-PCM water, in PySCF, 6 runs (26 to 30 atoms): 1,186 to 1,731 s each on 16 vCPUs (AMD EPYC, Intel Xeon).", "a search by a learned potential (OrbMol-v2, with a cheap continuum), with single points by B3LYP-D4 in C-PCM water in PySCF (3 atoms): 18 s on 8 vCPUs (AMD EPYC).", "relaxation of the likeliest forms by B3LYP-D4 in C-PCM water, in PySCF (3 atoms): 17 s on 4 vCPUs (AMD EPYC).", "vibrations by B3LYP-D4 in C-PCM water, in PySCF (3 atoms): 5 s on 4 vCPUs (AMD EPYC).", "def2-TZVPD single points in PySCF, in four functionals in SMD water, and in ωB97M-V also in C-PCM and a vacuum (3 atoms): 11 s on 4 vCPUs (AMD EPYC).", "def2-TZVPD single points in PySCF, in four functionals in SMD water, and in ωB97M-V also in C-PCM and a vacuum, 16 runs (23 to 30 atoms): 804 to 1,653 s each on 8 vCPUs (AMD EPYC, Intel Xeon).", "vibrations by B3LYP-D4 in C-PCM water, in PySCF, 9 runs (23 to 27 atoms): 916 to 1,749 s each on 16 vCPUs (AMD EPYC, Intel Xeon).", "a search for forms with more bound waters by a learned potential (OrbMol-v2, with a cheap continuum), with single points by B3LYP-D4 in C-PCM water in PySCF, 4 runs (29 to 30 atoms): 132 to 227 s each on 8 vCPUs (AMD EPYC, Intel Xeon).", "a search of outer waters by a learned potential (OrbMol-v2, with a cheap continuum), 9 runs (59 to 66 atoms): 792 to 1,992 s each on 32 vCPUs (AMD EPYC, Intel Xeon).", "relaxation with outer waters by B3LYP-D4 in C-PCM water, in PySCF, 18 runs (59 to 66 atoms): 689 to 2,203 s each on 32 vCPUs (AMD EPYC, Intel Xeon).", "a search of outer waters by a learned potential (OrbMol-v2, with a cheap continuum), with a closed-shell stand-in for the centre, 9 runs (59 to 66 atoms): 1,135 to 3,483 s each on 32 vCPUs (AMD EPYC, Intel Xeon).", "def2-TZVPD single points in PySCF, in three functionals in SMD water, 4 runs (59 to 60 atoms): 1,312 to 1,810 s each on 32 vCPUs (AMD EPYC, Intel Xeon).", "def2-TZVPD single points in PySCF, in three functionals in SMD water, 5 runs (62 to 66 atoms): 1,112 to 1,663 s each on 60 vCPUs (Intel Xeon).", "vibrations with outer waters by B3LYP-D4 in C-PCM water, in PySCF, 16 runs (59 to 63 atoms): 2,391 to 7,618 s each on 32 vCPUs (AMD EPYC, Intel Xeon).", "a search by a learned potential (OrbMol-v2, with a cheap continuum and a closed-shell stand-in for the centre), with single points and forces by B3LYP-D4 in C-PCM water in PySCF, 2 runs (32 atoms): 1,098 to 2,061 s each on 16 vCPUs (AMD EPYC, Intel Xeon).", "vibrations by B3LYP-D4 in C-PCM water, in PySCF (30 atoms): 1,003 s on 32 vCPUs (AMD EPYC)."]}